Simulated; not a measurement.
{"series": "CH3C(CH)C(CH2)CH3* → CH3C(CH)C(CH)CH3* + H*, on the clean faces of conductors", "what_changes": "the face", "about": "These values are gathered from the members' own records, and the series may have further members that aren't given here. A pair of members is compared in the methods that have both. The methods disagree on it if two put it in opposite orders, each by more than any stated margin, and it's otherwise too close to tell if one is within that margin. Signs are counted likewise. A percentage is null where the mean size is within the margin. Agreement between methods doesn't show that they're right.", "quantities": [{"quantity": "the reaction's energy, in eV", "methods_and_checks": ["Plane-wave PAW DFT. rev-vdW-DF2 made the structures and vibrations, from starts that learned potentials proposed, and r²SCAN+rVV10, optB88-vdW and RPBE are single points on those structures. optB88-vdW is close kin to rev-vdW-DF2, so their agreement shows little, and RPBE has no dispersion, so it binds large fragments too weakly. A star marks what is adsorbed. Each fragment is alone in its cell on a clean face, where a film that grows is crowded and rough. Energies are electronic, with no zero-point energy unless they say so. Against 9 binding energies of H, O and small molecules on Ru, Rh and Ir, derived from measurements, the mean absolute error was 0.33 eV (29% of the mean size) in rev-vdW-DF2, 0.49 (43%) in r²SCAN+rVV10, 0.33 (29%) in optB88-vdW and 0.29 (25%) in RPBE. In rev-vdW-DF2, all of them were too strong. RPBE's error is mostly that of NH₃ and two alkanes, which it binds too weakly or not at all. In rev-vdW-DF2, 7 differences between them of over 0.2 eV (0.61 on average) were 25% off, and 100% had the right sign. So rev-vdW-DF2 missed our pass mark (0.2 eV and 25%, with differences under 50% off and 85% right in sign). Trends between faces are barely tested. No measured case had a halogen, a precursor or a large ligand, or was on Mo or a compound."], "members": [{"member": "Ru(10-11)", "rev-vdW-DF2": -0.57, "r²SCAN+rVV10": -0.65, "optB88-vdW": -0.48, "RPBE": -0.52}, {"member": "RuAl(110)", "rev-vdW-DF2": -0.23, "r²SCAN+rVV10": -0.26, "optB88-vdW": -0.18, "RPBE": -0.28}], "agreement": {"margin": 0.05, "all methods but RPBE": {"on_each_member's_sign": {"agree": 2, "disagree": 0}, "on_each_pair's_order": {"agree": 1, "disagree": 0}}, "all methods": {"on_each_member's_sign": {"agree": 2, "disagree": 0}, "on_each_pair's_order": {"agree": 1, "disagree": 0}}, "r²SCAN+rVV10 against rev-vdW-DF2": {"on_each_member's_sign": {"agree": 2, "disagree": 0}, "on_each_pair's_order": {"agree": 1, "disagree": 0}, "mean_difference": -0.055, "mean_absolute_difference_as_percent_of_the_mean_size": 13.8, "mean_absolute_difference_in_changes_between_members_as_percent_of_their_mean_size": 14.7}, "optB88-vdW against rev-vdW-DF2": {"on_each_member's_sign": {"agree": 2, "disagree": 0}, "on_each_pair's_order": {"agree": 1, "disagree": 0}, "mean_difference": 0.07, "mean_absolute_difference_as_percent_of_the_mean_size": 17.5, "mean_absolute_difference_in_changes_between_members_as_percent_of_their_mean_size": 11.8}, "RPBE against rev-vdW-DF2": {"on_each_member's_sign": {"agree": 2, "disagree": 0}, "on_each_pair's_order": {"agree": 1, "disagree": 0}, "mean_difference": 0.0, "mean_absolute_difference_as_percent_of_the_mean_size": 12.5, "mean_absolute_difference_in_changes_between_members_as_percent_of_their_mean_size": 29.4}}}, {"quantity": "the barrier, as the rise from the reactants to the highest of them, the top and the products, in eV", "methods_and_checks": ["Plane-wave PAW DFT. rev-vdW-DF2 made the structures and vibrations, from starts that learned potentials proposed, and r²SCAN+rVV10, optB88-vdW and RPBE are single points on those structures. optB88-vdW is close kin to rev-vdW-DF2, so their agreement shows little, and RPBE has no dispersion, so it binds large fragments too weakly. A star marks what is adsorbed. Each fragment is alone in its cell on a clean face, where a film that grows is crowded and rough. Energies are electronic, with no zero-point energy unless they say so. Against 15 barriers of small molecules on Ru, Rh, Ir and NiAl, derived from measurements (three are those of functionals that match molecular beams, one of them RPBE), the mean absolute error was 0.41 eV (46% of the mean size) in rev-vdW-DF2, 0.50 (55%) in r²SCAN+rVV10, 0.35 (39%) in optB88-vdW and 0.16 (18%) in RPBE. On average rev-vdW-DF2 put the 7 from the gas 0.56 eV (77%) too low, the 5 splittings on the surface 0.29 eV (31%) too low and the 3 recombinations 0.28 eV (22%) too high. In rev-vdW-DF2, 29 differences between them of over 0.2 eV (0.87 on average) were 58% off, and 86% had the right sign. So rev-vdW-DF2 missed our pass mark (0.2 eV and 25%, with differences under 50% off and 85% right in sign). RPBE met it. Trends between faces are barely tested. No measured case had a halogen, a precursor or a large ligand, or was on Mo or a silicide."], "members": [{"member": "Ru(10-11)", "rev-vdW-DF2": 0.3, "r²SCAN+rVV10": 0.31, "optB88-vdW": 0.33, "RPBE": 0.28}, {"member": "RuAl(110)", "rev-vdW-DF2": 0.41, "r²SCAN+rVV10": 0.42, "optB88-vdW": 0.5, "RPBE": 0.49}], "agreement": {"margin": 0.05, "all methods but RPBE": {"on_each_member's_sign": {"agree": 2, "disagree": 0}, "on_each_pair's_order": {"agree": 1, "disagree": 0}}, "all methods": {"on_each_member's_sign": {"agree": 2, "disagree": 0}, "on_each_pair's_order": {"agree": 1, "disagree": 0}}, "r²SCAN+rVV10 against rev-vdW-DF2": {"on_each_member's_sign": {"agree": 2, "disagree": 0}, "on_each_pair's_order": {"agree": 1, "disagree": 0}, "mean_difference": 0.01, "mean_absolute_difference_as_percent_of_the_mean_size": 2.8, "mean_absolute_difference_in_changes_between_members_as_percent_of_their_mean_size": 0.0}, "optB88-vdW against rev-vdW-DF2": {"on_each_member's_sign": {"agree": 2, "disagree": 0}, "on_each_pair's_order": {"agree": 1, "disagree": 0}, "mean_difference": 0.06, "mean_absolute_difference_as_percent_of_the_mean_size": 16.9, "mean_absolute_difference_in_changes_between_members_as_percent_of_their_mean_size": 54.5}, "RPBE against rev-vdW-DF2": {"on_each_member's_sign": {"agree": 2, "disagree": 0}, "on_each_pair's_order": {"agree": 1, "disagree": 0}, "mean_difference": 0.03, "mean_absolute_difference_as_percent_of_the_mean_size": 14.1, "mean_absolute_difference_in_changes_between_members_as_percent_of_their_mean_size": 90.9}}}]}